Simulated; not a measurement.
{"formula": "SnSi2O6", "space_group": "C2/c", "property": "relaxed structure and formation energy", "method": {"name": "r²SCAN", "program": "dft", "known_error": "On oxides and halides in our tests, it missed measured formation enthalpies by 0.07 eV per atom and volumes by 1% on average. Its competing phases and elements may have used any of our builds. Put on one zero, their energies agreed within 0.13 meV per atom in nine of ten, but about one magnetic run in fifty ended in another state."}, "notes": ["A learned potential took the relaxation's first steps, and DFT finished it. No distortion of lower symmetry was looked for, except any that an order of spins or orbitals brings, so the crystal may be unstable against one.", "The values with spin–orbit coupling rest on a further run, with no atom moved. All the others leave it out.", "The hull is built from a list of measured and predicted phases of these elements, in the same method. Most of those were relaxed by a learned potential and then loosely by DFT, which in a few left the potential's cell as it was.", "A label such as O1 counts that element's sites, in the structure's order.", "The formation energy is relative to grey Sn, diamond Si and O₂ molecules.", "The relaxed crystal is itself among the listed phases, one from the Materials Project.", "The gap in r²SCAN is typically 20 to 30% too narrow, by our tests."], "values": {"formation_energy_eV_per_atom": -2.586, "energy_above_hull_meV_per_atom": 52, "cohesive_energy_eV_per_atom": 5.88, "band_gap_eV": 4.12, "gap_is_direct": false, "least_direct_gap_eV": 4.18, "density_g_per_cm3": 4.12, "volume_Å3_per_atom": 12.13, "magnetic_order": "none", "formation_energy_with_spin_orbit_eV_per_atom": -2.583, "band_gap_with_spin_orbit_eV": 4.12, "least_direct_gap_with_spin_orbit_eV": 4.18, "dimensions_of_bonding": 3, "is_polar": false, "nearest_neighbours_Å": {"Si–O": 1.6, "Sn–O": 1.97}, "neighbours": {"Sn": "6 O (2 at 1.97, 2 at 2.08 and 2 at 2.14 Å) [SnO₆ octahedron, angles 77 to 104°]", "Si": "4 O at 1.60 to 1.67 Å [SiO₄ tetrahedron, angles 105 to 112°]", "O1": "1 Si at 1.67 Å and 2 Sn at 2.08 and 2.14 Å", "O2": "2 Si at 1.61 and 1.62 Å (143° apart)", "O3": "1 Si at 1.60 Å and 1 Sn at 1.97 Å (Si–O–Sn 141°)"}, "shortest_distances_of_other_pairs_Å": {"Si–Si": 3.07, "Sn–Si": 3.28, "Sn–Sn": 3.3}, "lowest_mixture_of_other_formulas": [{"formula": "SiO2", "space_group": "P3_221", "share_of_atoms": 0.667, "formation_energy_eV_per_atom": -3.021, "structure_is_from": "the Materials Project"}, {"formula": "SnO2", "space_group": "P4_2/mnm", "share_of_atoms": 0.333, "formation_energy_eV_per_atom": -1.869, "structure_is_from": "the Materials Project"}], "energy_above_that_mixture_meV_per_atom": 52}, "structure": {"cell": {"a": 9.703, "b": 8.918, "c": 5.355, "beta": 109.58}, "sites": [["Sn", "4e", 0, 0.1085, 0.25], ["Si", "8f", 0.1982, 0.4163, 0.2387], ["O", "8f", 0.1195, 0.0689, 0.6461], ["O", "8f", 0.143, 0.4934, 0.462], ["O", "8f", 0.1474, 0.2452, 0.1973]], "relaxed_in": "r²SCAN", "before_relaxation": {"source": "a calculated one from the Materials Project", "space_group": "C2/c", "cell": {"a": 9.701, "b": 8.932, "c": 5.356, "beta": 109.5}, "sites": [["Sn", "4e", 0, 0.1084, 0.25], ["Si", "8f", 0.1981, 0.4164, 0.2396], ["O", "8f", 0.1196, 0.0686, 0.6459], ["O", "8f", 0.1433, 0.4926, 0.464], ["O", "8f", 0.1474, 0.2455, 0.1974]]}}, "notes_on_the_results": {"notes": ["Through its 6 O, Sn shares edges with 2 Sn, and corners with 6 Si. Through its 4 O, Si shares corners with 3 Sn and 2 Si (Si–O–Si 143°).", "Learned potentials relaxed some other structures of this formula and put them higher, and DFT didn't calculate them. The nearest is in space group Pbca, and is estimated to lie about 110 meV per atom higher.", "No moments survive from a start with parallel spins.", "The band gap is indirect, from a point near k = (0, 0.75, 0) to Γ. The least direct gap lies at Γ. Here k is in the reciprocal axes of the conventional cell."]}, "run_times": {"relaxation_and_ground_state": ["The learned potential PET-MAD, first guess at the structure, which DFT may not use (18 atoms): 11 s on 4 vCPUs (AMD EPYC).", "r²SCAN single point, 2 runs (18 atoms): 7 s (32 k-points) and 12 s (45 k-points, spin-polarised) on 4 vCPUs (AMD EPYC).", "r²SCAN single point (18 atoms, 175 k-points): 8 s on 16 vCPUs (AMD EPYC).", "r²SCAN relaxation (18 atoms, 45 k-points, 5 steps): 6 s on 16 vCPUs (AMD EPYC).", "r²SCAN single point with band energies (18 atoms, 45 k-points, bands at 106 k-points): 7 s on 16 vCPUs (AMD EPYC).", "r²SCAN single point with band energies (18 atoms, 45 k-points, bands at 15 k-points): 9 s on 4 vCPUs (AMD EPYC).", "r²SCAN+SOC single point with band energies (18 atoms, 32 k-points, bands at 12 k-points): 10 s on 16 vCPUs (AMD EPYC).", "Together these used 11 vCPU-minutes."]}}